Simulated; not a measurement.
{"formula": "LuNbO4", "space_group": "I4_1/a", "property": "relaxed structure and formation energy", "method": {"name": "r²SCAN", "program": "our DFT code", "known_error": "On oxides and halides in our tests, it missed measured formation enthalpies by 0.07 eV per atom and volumes by 1% on average. Its competing phases and elements may have used any of our builds. Put on one zero, their energies agreed within 0.13 meV per atom in nine of ten, but about one magnetic run in fifty ended in another state."}, "notes": ["A learned potential took the relaxation's first steps, and DFT finished it. No distortion of lower symmetry was looked for, except any that an order of spins or orbitals brings, so the crystal may be unstable against one.", "The hull is built from a list of measured and predicted phases of these elements, in the same method. Most of those were relaxed by a learned potential and then loosely by DFT, which in a few left the potential's cell as it was.", "In our tests the cohesive energies of 22 transition metals missed by 0.4 eV per atom on average, and a compound carries its elements' errors in proportion.", "The formation energy is relative to hcp Lu (ferromagnetic in r²SCAN, unlike the real metal; the moments lower that metal by about 25 meV per Lu atom), bcc Nb and O₂ molecules.", "In a wide-gap oxide of Ti, V, Nb, Ta, Mo or W, the gap in r²SCAN is typically 0 to 15% below the measured edge of absorption, by our tests."], "caution": "Some of these results are doubtful; see the notes after them.", "values": {"formation_energy_eV_per_atom": -3.423, "energy_above_hull_meV_per_atom": 0, "cohesive_energy_eV_per_atom": 7.11, "band_gap_eV": 4.22, "gap_is_direct": false, "least_direct_gap_eV": 4.3, "density_g_per_cm3": 7.73, "volume_Å3_per_atom": 11.88, "magnetic_order": "none", "dimensions_of_bonding": 3, "is_polar": false, "nearest_neighbours_Å": {"Nb–O": 1.88, "Lu–O": 2.29}, "neighbours": {"Lu": "8 O (4 at 2.29 and 4 at 2.34 Å) [LuO₈ triangular dodecahedron]", "Nb": "4 O at 1.88 Å [NbO₄ tetrahedron, angles 106 to 117°]", "O": "1 Nb at 1.88 Å and 2 Lu at 2.29 and 2.34 Å"}, "shortest_distances_of_other_pairs_Å": {"Lu–Nb": 3.63, "Lu–Lu": 3.73, "Nb–Nb": 3.73}, "lowest_mixture_of_other_formulas": [{"formula": "Lu3NbO7", "space_group": "P-1", "share_of_atoms": 0.611, "formation_energy_eV_per_atom": -3.596, "structure_is_by_analogy": true}, {"formula": "Nb2O5", "space_group": "C2/c", "share_of_atoms": 0.389, "formation_energy_eV_per_atom": -2.889, "structure_is_from": "the Materials Project"}], "energy_above_that_mixture_meV_per_atom": -102}, "structure": {"origin_choice": 2, "cell": {"a": 5.134, "c": 10.816}, "sites": [["Lu", "4a", 0, 0.25, 0.125], ["Nb", "4b", 0, 0.25, 0.625], ["O", "16f", 0.1828, 0.0024, 0.2845]], "relaxed_in": "r²SCAN", "before_relaxation": {"source": "a guess, made by putting other elements into another crystal's structure, and relaxing or resizing it with learned potentials", "space_group": "I4_1/a", "origin_choice": 2, "cell": {"a": 5.127, "c": 10.815}, "sites": [["Lu", "4a", 0, 0.25, 0.125], ["Nb", "4b", 0, 0.25, 0.625], ["O", "16f", 0.1832, 0.0032, 0.2846]]}}, "repeats": [{"of": "relaxation and ground state", "report": ["VASP relaxed LuNbO₄ again in r²SCAN, from our DFT code's structure but with its own starting spins, with VASP's own PAW files and energies of the elements. Our DFT code's values are in brackets.", "It has space group I4_1/a, with a = 5.144 Å (5.134 Å), c = 10.835 Å (10.816 Å), and no atom shifted by more than 0.006 Å within the cell.", "Formation energy: −3.423 eV per atom (−3.423).", "Volume: 11.95 Å³ per atom (11.88).", "Gap: 4.22 eV (4.22)."], "run_times": {"this_calculation": ["The learned potential PET-OMat, finite-difference Hessian to precondition DFT's relaxation (12 atoms): 11 s on 4 vCPUs (Intel Xeon)."]}}], "notes_on_the_results": {"notes": ["Through its 8 O, Lu shares edges with 4 Lu, and corners with 8 Nb. Through its 4 O, Nb shares corners with 8 Lu.", "Another structure of this formula, one from the Materials Project in space group C2/c, lies 2 meV per atom below the crystal, which counts as a tie, and has nearly the same volume.", "The relaxed crystal is itself among the listed phases, one built by analogy with a form of DyNbO₄.", "No moments survive from a start with parallel spins.", "The band gap is indirect, from the zone-boundary point k = (0, 0, 1) to Γ. The least direct gap lies at Γ. Here k is in the reciprocal axes of the conventional cell."]}, "run_times": {"relaxation_and_ground_state": ["The learned potential PET-MAD, first guess at the structure, which DFT may not use (12 atoms): 13 s on 4 vCPUs (AMD EPYC).", "Our DFT code, r²SCAN single point, 2 runs (12 atoms): 9 s (75 k-points, spin-polarised) and 12 s (256 k-points) on 4 vCPUs (AMD EPYC).", "Our DFT code, r²SCAN relaxation (12 atoms, 75 k-points, 5 steps): 8 s on 4 vCPUs (AMD EPYC).", "Our DFT code, r²SCAN single point with band energies, 2 runs (12 atoms, 75 k-points): 7 s (bands at 6 k-points) and 33 s (bands at 80 k-points) on 4 vCPUs.", "Together these used 5.5 vCPU-minutes."]}}